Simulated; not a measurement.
{"step": "SiIN(C(CH3)(NCH(CH3)2))(CH(CH3)2)* → iPr-amd* + SiI*", "abbreviations": {"iPr-amd": "N,N'-diisopropylacetamidinate, C8H17N2"}, "face": "NiSi(111)", "about": "Part of a network of reactions for the thermal atomic layer deposition of NiSi on itself. The slab was cut from the crystal at rev-vdW-DF2's lattice (a = 5.156, b = 3.364, c = 5.600 Å), and is 8.2 Å thick, with its lowest 57% of atoms held and Ni and Si outermost. In rev-vdW-DF2 it had the lowest surface energy, by only 1 to 3%, of 39 endings of 9 low-index faces that aren't polar, each in its smallest cell, at chemical potentials midway between those of the film's equilibria with its two neighbouring solids. In rev-vdW-DF2's tests of this slab with Cl, CO and an adatom, a finer k-mesh than the energies' moved an energy of adsorption by up to 0.01 eV (0.8%), a wider cell (where the site was the same) by 0.009 eV (0.7%), and more held layers by 0.03 eV (2.3%), where the percentages are of those energies' mean size.", "method": "Plane-wave PAW DFT in our DFT code. rev-vdW-DF2 made the structures and vibrations, from starts that learned potentials proposed, and r²SCAN+rVV10, optB88-vdW and RPBE are single points on those structures. optB88-vdW is close kin to rev-vdW-DF2, so their agreement shows little, and RPBE has no dispersion, so it binds large fragments too weakly. A star marks what is adsorbed. Each fragment is alone in its cell on a clean face, where a film that grows is crowded and rough. Energies are electronic, with no zero-point energy unless they say so. The slab is Ni56Si64, with its lowest 68 atoms held, in a cell of 1.54 nm² by 27.5 Å, with a dipole correction. Its k-mesh is 2×2 shifted for structures and 3×3 shifted for energies, which are extrapolated from a Gaussian smearing of 0.2 eV. Each energy had a search for lower electronic states. rev-vdW-DF2's also tested for a magnet, and the other methods have spin only where it found one. Wavenumbers are with the slab held still, so by the reduced mass the stretch of a bond to one of its atoms is too low, by up to about half where that atom is much the lighter. Reactants and products are each at their lowest found, and apart, from runs that aren't among those timed here. Atoms count as bonded within 1.22 times the sum of their covalent radii plus 0.1 Å, and hollows of different stacking aren't told apart.", "search": "The learned potential PET-MAD began 18 scans and 40 guesses with the bonds half made, and refined the lowest, which it also tried at 24 other places. Another learned potential climbed from 32 copies of the lowest tops. DFT tried 2 of the lowest paths, and a lower one may exist. Moves between sites and conformers are taken to be faster than the step. One calculator jumped between all these structures, which is the likely cause of any warning on its trajectory's energy.", "known_errors": ["Against 15 barriers of small molecules on Ru, Rh, Ir and NiAl, derived from measurements (three are those of functionals that match molecular beams, one of them RPBE), the mean absolute error was 0.41 eV (46% of the mean size) in rev-vdW-DF2, 0.50 (55%) in r²SCAN+rVV10, 0.35 (39%) in optB88-vdW and 0.16 (18%) in RPBE. On average rev-vdW-DF2 put the 7 from the gas 0.56 eV (77%) too low, the 5 splittings on the surface 0.29 eV (31%) too low and the 3 recombinations 0.28 eV (22%) too high. In rev-vdW-DF2, 29 differences between them of over 0.2 eV (0.87 on average) were 58% off, and 86% had the right sign. So rev-vdW-DF2 missed our pass mark (0.2 eV and 25%, with differences under 50% off and 85% right in sign). RPBE met it. Trends between faces are barely tested. No measured case had a halogen, a precursor or a large ligand, or was on Mo or a silicide.", "A random 162 steps were searched again on PET-MAD alone, about three times as hard and from another seed. In rev-vdW-DF2 its top was over 0.1 eV lower (about 14% of a typical barrier) in 24, and that much higher in 11. Only 10 of the lower ones were converged saddles that lead to the products, and those were at most 0.5 eV lower.", "As a test of the program alone, VASP made r²SCAN+rVV10 single points on the same structures for 1099 steps of smaller fragments without spin. Its barriers differed from our DFT code's by a mean 0.004 eV (0.6% of their mean size), and by at most 0.03."], "outcome": "The top is a saddle that was converged on DFT's forces, with a negative curvature along its mode. DFT relaxations from its two sides gave the structures before and after it. Those could stop at 0.05 eV/Å, so either may be a shelf and no true minimum. The saddle's mode hardly changes the reacting N–Si distance, so it's mainly another motion, such as a turn, a slide or an approach to the slab.", "top_above_the_reactants_eV": {"rev-vdW-DF2": 0.27, "r²SCAN+rVV10": 0.35, "optB88-vdW": 0.26, "RPBE": 0.0, "range": "0.35 eV, 159% of their mean size (0.09 eV without RPBE)"}, "reaction_energy_eV": {"rev-vdW-DF2": -0.85, "r²SCAN+rVV10": -0.94, "optB88-vdW": -0.84, "RPBE": -1.21, "range": "0.37 eV, 39% of their mean size (0.10 eV without RPBE)", "signs": "agree"}, "rates": {"about": "By transition-state theory, at kT/h over the highest in free energy of the top and the two sides, with no tunnelling, diffusion or count of equivalent paths. Where two fragments meet, a constant is per site, and is to be multiplied by both coverages. The adsorbate's atoms vibrate harmonically on a rigid slab, with imaginary modes and those under 50 cm⁻¹ raised to that, which understates the entropy of what is loosely bound.", "°C": [200, 300, 400], "forward": {"rev-vdW-DF2_zero_point_change_to_the_top_eV": 0.03, "rev-vdW-DF2_prefactor_over_the_top_at_300_°C_per_s": "8.8e+12", "log10_rate_constant_per_s": {"rev-vdW-DF2": [9.7, 10.3, 10.7], "r²SCAN+rVV10": [8.8, 9.6, 10.1], "optB88-vdW": [9.9, 10.4, 10.8], "RPBE": [12.6, 12.6, 12.7], "range": [3.8, 3.0, 2.6], "range_without_RPBE": [1.1, 0.8, 0.7]}}, "backward": {"rev-vdW-DF2_zero_point_change_to_the_top_eV": 0.05, "rev-vdW-DF2_prefactor_over_the_top_at_300_°C_per_s": "1.9e+12", "log10_rate_constant_per_s": {"rev-vdW-DF2": [-0.1, 2.1, 3.6], "r²SCAN+rVV10": [-1.9, 0.6, 2.3], "optB88-vdW": [0.1, 2.2, 3.7], "RPBE": [-1.1, 1.2, 2.8], "range": [2.0, 1.6, 1.4], "range_without_RPBE": [2.0, 1.6, 1.4]}}}, "in_rev-vdW-DF2": {"apart": {"SiIN(C(CH3)(NCH(CH3)2))(CH(CH3)2)*": "C to 1 Si; N to 1 Si (×2); Si to 1 Ni and 3 Si", "iPr-amd*": "C to 1 Si; N to 1 Si (×2)", "SiI*": "Si to 2 Ni and 3 Si"}, "along_the_path": {"before": {"eV_against_the_top_on_the_structures_mesh": -0.01, "parting_N17–Si18_Å": 1.94, "bonded": "N to 1 Si; N to 1 Ni; Si to 1 Ni and 2 Si"}, "top": {"eV_against_the_top_on_the_structures_mesh": 0.0, "parting_N17–Si18_Å": 1.99, "bonded": "N to 1 Si; N to 1 Ni; Si to 1 Ni and 2 Si"}, "after": {"eV_against_the_top_on_the_structures_mesh": -0.85, "parting_N17–Si18_Å": 3.44, "bonded": "N to 1 Si; N to 1 Ni; Si to 2 Ni and 3 Si"}}, "at_the_top": {"bonds_to_the_slab_Å": {"N6–Si(s)": [1.87], "N17–Ni(s)": [2.21], "Si18–Si(s)": [2.35, 2.43], "Si18–Ni(s)": [2.43]}, "own_bonds_Å": {"C1–C5": 1.5, "C5–N6": 1.32, "N6–C7": 1.51, "C7–C9": 1.54, "C7–C13": 1.53, "C5–N17": 1.4, "N17–Si18": 1.99, "Si18–I19": 2.63, "N17–C20": 1.53, "C20–C22": 1.53, "C20–C26": 1.52}, "bader_charge_e": -0.55, "bader_charges_e": {"C1": 0.01, "C5": 0.94, "N6": -1.37, "C7": 0.28, "C9": 0.01, "C13": 0.02, "N17": -1.21, "Si18": 0.65, "I19": -0.43, "C20": 0.28, "C22": 0.01, "C26": -0.0}, "work_function_eV": {"clean": 4.92, "with_it": 3.88}, "d_band_centre_of_the_bonded_atoms_when_clean_eV": -2.01, "largest_move_of_a_slab_atom_Å": 0.24, "wavenumbers_cm-1": "17 36 48 68 69 89 98 120 129 148 166 177 199 212 220 228 248 255 285 294 316 329 337 358 393 420 444 481 491 508 604 672 765 806 864 889 904 915 934 939 964 998 1008 1074 1098 1118 1120 1147 1166 1233 1286 1301 1343 1350 1351 1358 1359 1367 1374 1415 1419 1426 1427 1433 1438 1443 1444 1456 1461 1515 2920 2927 2932 2941 2945 2954 2977 2991 3002 3003 3008 3010 3010 3012 3022 3026 3140", "structure_Å": "C1 0.00 0.00 4.08; H2 0.39 -0.98 4.40; H3 -0.93 0.20 4.63; H4 0.73 0.76 4.34; C5 -0.23 -0.04 2.59; N6 0.16 0.96 1.83; C7 0.70 2.26 2.38; H8 0.84 2.85 1.46; C9 2.08 2.17 3.04; H10 2.04 2.02 4.13; H11 2.69 1.38 2.59; H12 2.61 3.12 2.87; C13 -0.35 3.01 3.20; H14 -1.30 3.07 2.65; H15 -0.53 2.58 4.19; H16 0.01 4.04 3.35; N17 -0.85 -1.17 2.03; Si18 0.26 -2.53 1.09; I19 1.80 -3.24 3.10; C20 -1.87 -1.73 3.02; H21 -1.35 -1.78 3.99; C22 -3.06 -0.77 3.14; H23 -3.68 -1.05 4.01; H24 -3.69 -0.84 2.24; H25 -2.75 0.28 3.26; C26 -2.37 -3.15 2.78; H27 -1.55 -3.88 2.72; H28 -3.00 -3.23 1.88; H29 -2.99 -3.42 3.64; Si(s) 0.22 0.84 -0.04; Ni(s) -1.17 -1.01 -0.15; Si(s) 1.50 -1.32 -0.50; Si(s) -1.50 -3.51 -0.28"}}, "notes": ["Whatever has over nine atoms other than H is in a wider cell than the rest. Each energy is taken against its own cell's clean slab."], "doubts": ["Some of these results are doubtful; see the notes after them."], "notes_on_the_results": {"doubts": ["SiIN(C(CH3)(NCH(CH3)2))(CH(CH3)2)* moves an atom of the slab by 0.86 Å, so it doesn't simply lie on the face as that was cut.", "On a rigid slab the saddle has no imaginary mode, so its lowest one is left out of the rates."]}, "run_times": ["a search for a fragment's poses with the learned potential PET-MAD (149 atoms): 1,493 s on 16 vCPUs (AMD EPYC).", "a search for a step's saddles with the learned potential PET-MAD (149 atoms): 2,285 s on 16 vCPUs (AMD EPYC).", "rev-vdW-DF2 search for a saddle and its ends in our DFT code, with the learned potential PET-MAD choosing the steps (149 atoms): 1,091 s on 16 vCPUs (AMD EPYC).", "rev-vdW-DF2 relaxation of a slab in our DFT code (120 atoms): 55 s on 16 vCPUs (AMD EPYC).", "rev-vdW-DF2 single point on a slab in our DFT code, with a search for lower electronic states, 3 runs (120 to 149 atoms): 36 to 1,030 s each on 16 vCPUs (AMD EPYC, Intel Xeon).", "r²SCAN+rVV10 single point on a slab in our DFT code, with a search for lower electronic states, 2 runs (120 to 149 atoms): 214 to 330 s each on 16 vCPUs (AMD EPYC).", "optB88-vdW single point on a slab in our DFT code, with a search for lower electronic states, 2 runs (120 to 149 atoms): 69 to 159 s each on 16 vCPUs (AMD EPYC, Intel Xeon).", "RPBE single point on a slab in our DFT code, with a search for lower electronic states, 2 runs (120 to 149 atoms): 54 to 170 s each on 16 vCPUs (AMD EPYC, Intel Xeon).", "searches for saddles and their ends with a learned potential, and not DFT (149 atoms): 35 s on one shared H100.", "rev-vdW-DF2 force constants of an adsorbate by finite differences in our DFT code, 5 runs (149 atoms): 958 to 3,301 s each on 16 vCPUs (AMD EPYC, Intel Xeon)."]}